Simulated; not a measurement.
{"formula": "GaZrMoO6", "space_group": "P4_2nm", "property": "electric field gradients and quadrupole couplings", "method": {"name": "r²SCAN+U (U = 2.7 eV on Mo)", "program": "dft", "known_error": "In our tests on 74 crystals, none a known magnet or with a U, 83 quadrupole couplings lay typically 10% from the measured ones, but small ones can be far off, and in four salts with nearly degenerate d orbitals Fe's Mössbauer splittings were mostly 1.6 to 3 times too large."}, "notes": ["The gradients are for atoms at rest. Vzz is the tensor's principal value of largest size. A coupling is the size of eQVzz/h, for the isotope's tabulated quadrupole moment Q (Stone, IAEA, INDC(NDS)-0833, 2021). A site's number counts its element's sites in the structure's order.", "The gradients are those of the magnetic state, whose order, uneven filling of the orbitals or slight distortion can give a site a gradient or an asymmetry that the structure's symmetry forbids. Where it makes a site's atoms differ, the largest is given. An NQR line leaves out the hyperfine field of that order, which would split it.", "The remaining notes are on the crystal's structure and ground state.", "The gap in r²SCAN+U may be too narrow, but a U on Mo or W can also open a gap in a crystal that is really a metal.", "r²SCAN+U can choose the wrong magnetic order, or give one to a crystal that really has none.", "A U can give moments to a compound with one d electron that really has none, as it does the metal SrVO₃, and VO₂, whose ions really pair."], "caution": "Some of these results are doubtful; see the notes after them.", "values": {"sites": {"Ga": {"Vzz_1e21_V_per_m2": 3.03, "asymmetry": 0.89, "Vzz_axis": "at right angles to c", "isotope": "69Ga", "quadrupole_coupling_size_MHz": 12.5, "highest_NQR_line_MHz": 7.05}, "Zr": {"Vzz_1e21_V_per_m2": 8.75, "asymmetry": 0.57, "isotope": "91Zr", "quadrupole_coupling_size_MHz": 37.2, "highest_NQR_line_MHz": 10.6}, "Mo": {"Vzz_1e21_V_per_m2": 6.67, "asymmetry": 0.81, "isotope": "95Mo", "quadrupole_coupling_size_MHz": 3.55, "highest_NQR_line_MHz": 0.968}, "O1": {"Vzz_1e21_V_per_m2": 3.63, "asymmetry": 0.25, "isotope": "17O", "quadrupole_coupling_size_MHz": 2.25, "highest_NQR_line_MHz": 0.665}, "O2": {"Vzz_1e21_V_per_m2": 5.65, "asymmetry": 0.42, "isotope": "17O", "quadrupole_coupling_size_MHz": 3.5, "highest_NQR_line_MHz": 1.02}, "O3": {"Vzz_1e21_V_per_m2": 3.71, "asymmetry": 0.65, "isotope": "17O", "quadrupole_coupling_size_MHz": 2.3, "highest_NQR_line_MHz": 0.644}}}, "structure": {"cell": {"a": 4.663, "c": 9.373}, "sites": [["Ga", "2a", 0, 0, 0], ["Zr", "2a", 0, 0, 0.3385], ["Mo", "2a", 0, 0, 0.6686], ["O", "4c", 0.1868, 0.1868, 0.833], ["O", "4c", 0.2026, 0.2026, 0.5049], ["O", "4c", 0.2088, 0.2088, 0.1598]], "relaxed_in": "r²SCAN+U (U = 2.7 eV on Mo)", "starting_structure": "a calculated one from the Alexandria database"}, "ground_state": {"method": "r²SCAN+U", "program": "dft", "energy_above_hull_meV_per_atom": 61, "magnetic_order": "antiferromagnetic"}, "notes_on_the_results": {"notes": ["By Löwdin's projections, Ga's p orbital along the axis of Vzz holds 0.41 electrons, and the two across it 0.45 each on average. These counts move charge from anions to cations, so they compare only between sites with like neighbours, and to about 0.03 electron. In our tests an imbalance of under 0.2 electron followed the gradient poorly.", "Where the asymmetry is near 1, Vzz's sign and axis say little.", "The remaining notes are on the crystal's structure and ground state.", "The electrons with a U may settle in several states, and this is the lowest that a search found in this cell."]}, "run_times": {"this_property": ["r²SCAN+U single point with electric field gradients (18 atoms, 192 k-points, spin-polarised): 27 s on 16 vCPUs (AMD EPYC).", "r²SCAN+U single point (18 atoms, 192 k-points, spin-polarised): 27 s on 16 vCPUs (AMD EPYC).", "Together these used 14 vCPU-minutes."]}}